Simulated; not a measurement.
{"formula": "MgNiCm2O6", "space_group": "R-3", "property": "Bader charges", "method": {"name": "r²SCAN+U (U = 2.4 eV on Ni), with Bader's analysis of the density", "program": "our DFT code", "known_error": "In our tests on over 100 crystals, our DFT code's and VASP's mean charges of an element differed by 0.01 e in the median, and by about 0.3 e at most, in perchlorates, where our DFT code's match a calculation with all the electrons."}, "notes": ["A Bader charge is not an oxidation state: in a salt it's usually smaller, and in an alloy it also counts how the atoms share the space.", "Our own script averages the atoms' charges, and gives any maximum of the density on a bond between two like atoms of a non-metal or metalloid to those atoms.", "The values leave out spin–orbit coupling.", "The remaining notes are on the crystal's structure and ground state.", "Nearly all the compounds of Cm from which the hull is built are copies of like elements' compounds, so a missing competing phase is likelier than usual.", "In our tests on oxides, the gap in r²SCAN with a U missed measured ones by 0.5 eV on average, and was about as often too wide as too narrow.", "With spin–orbit coupling a gap in r²SCAN+U is usually too narrow, so it needn't be nearer the real one than the gap without.", "r²SCAN+U can choose the wrong magnetic order, or give one to a crystal that really has none."], "structure": {"cell": {"a": 5.458, "c": 12.856}, "sites": [["Mg", "3a", 0, 0, 0], ["Ni", "3b", 0, 0, 0.5], ["Cm", "6c", 0, 0, 0.2533], ["O", "18f", 0.0183, 0.437, 0.2488]], "relaxed_in": "r²SCAN+U (U = 2.4 eV on Ni)", "starting_structure": "a guess, made by putting other elements into another crystal's structure, with its cell estimated from like compounds, by learned potentials and a fit to DFT's volumes"}, "values": {"mean_charges_e": {"Mg": 1.75, "Ni": 1.56, "Cm": 2.12, "O": -1.26}, "mean_basin_volumes_Å3": {"Mg": 4.2, "Ni": 6.4, "Cm": 16.1, "O": 11.3}}, "ground_state": {"method": "r²SCAN+U", "program": "our DFT code", "energy_above_hull_meV_per_atom": 51, "magnetic_order": "antiferromagnetic"}, "run_times": {"this_property": ["Our DFT code, r²SCAN+U single point with Bader charges (10 atoms, 7×7×7 k-mesh, spin-polarised): 77 s on 4 vCPUs (Intel Xeon)."]}}